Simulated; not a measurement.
{"formula": "HfTaN", "space_group": "P4/nmm", "property": "surface energy and work function", "of": {"face": "(1 0 0)", "termination": "half a plane of HfTaN, with HfTaN at 1.65 Å beneath it as cut"}, "method": {"name": "r²SCAN on a slab", "program": "dft", "known_error": "In our r²SCAN tests, work functions were 0.2 eV too low on average and up to 0.7 (37 faces of 16 crystals), and five elements' mean surface energies within 21% of measurement; compounds' are untested."}, "notes": ["The surface stress is rough: in our test on one face of a metal, it went from 0.8 to 1.9 N/m with the mesh and the thickness.", "The cut leaves half of one plane on each side, and a face that ends in a whole plane can have very different values.", "The cut breaks 19.6 Hf–Hf (3.28 to 3.30 Å), 19.6 Ta–Ta (2.70 to 3.30 Å), 15.6 Hf–N (2.34 Å) and 15.6 Hf–Ta (3.10 Å) bonds per nm², for the two new faces together.", "The slab is bare and stoichiometric. A learned potential (PET-OMat) chose its cut and starting positions, from which r²SCAN relaxed it. A reconstruction may have been missed, and no other thickness was tried.", "The values leave out spin–orbit coupling."], "structure": {"origin_choice": 2, "cell": {"a": 3.303, "c": 7.74}, "sites": [["Hf", "2c", 0.25, 0.25, 0.1488], ["Ta", "2c", 0.25, 0.25, 0.5876], ["N", "2c", 0.25, 0.25, 0.8664]], "relaxed_in": "r²SCAN", "starting_structure": "a calculated one, made by putting other elements into a structure from the Materials Project or the Crystallography Open Database and relaxing it with the learned potential PET-OMat", "slab": {"atoms": 60, "thickness_A": 16.5, "surface_cell": {"a": 6.61, "b": 7.74, "gamma": 90.0}}}, "values": {"surface_energy_J_per_m2": 2.69, "work_function_eV": 3.25, "tensile_surface_stress_averaged_over_directions_N_per_m": 2.9, "outer_atoms_move_out_from_slab_middle_A": {"Hf": -0.34, "Ta": -0.05, "N": -0.25}}, "ground_state": {"method": "r²SCAN", "program": "dft", "energy_above_hull_meV_per_atom": 48, "magnetic_order": "none"}, "notes_on_the_results": {"notes": ["Another cut of this face gives 2.56 J/m²."]}, "run_times": {"this_property": ["The learned potential PET-OMat, first guess at the structure, which DFT may not use (6 atoms): 7 s on 4 vCPUs (Intel Xeon).", "The learned potential PET-OMat, screening and relaxations of candidate slabs, 3 runs (at most 112 atoms): from 31 s (1 face) to 96 s (14 faces) on 16 vCPUs (Intel Xeon), summing to 2.7 min.", "r²SCAN relaxation in a fixed cell (12 atoms, 121 k-points, cell with vacuum, 5 steps): 7 s on 16 vCPUs (AMD EPYC).", "r²SCAN single point, 3 runs: from 26 s (12 atoms, 289 k-points, cell with vacuum) to 39 s (6 atoms, 2,618 k-points) on 4 vCPUs, summing to 1.7 min.", "r²SCAN relaxation in a fixed cell, 3 runs (cell with vacuum): from 41 s (30 atoms, 55 k-points, 5 steps) to 3.8 min (60 atoms, 30 k-points, 7 steps) on 16 vCPUs, summing to 5.3 min.", "r²SCAN single point, 4 runs: from 16 s (12 atoms, 1,260 k-points) to 87 s (60 atoms, 63 k-points, cell with vacuum) on 16 vCPUs, summing to 3.5 min.", "r²SCAN single point (6 atoms, 2,380 k-points): 38 s on 4 vCPUs (Intel Xeon).", "Together these used 3.3 vCPU-hours.", "These runs were for 4 cuts of its faces together."]}}